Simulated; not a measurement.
{"formula": "Ta2NiRu5B2", "space_group": "P4/mbm", "property": "electric field gradients and quadrupole couplings", "method": {"name": "r²SCAN", "program": "dft", "known_error": "In our tests on 74 crystals, none a known magnet or with a U, 83 quadrupole couplings lay typically 10% from the measured ones, but small ones can be far off, and in four salts with nearly degenerate d orbitals Fe's Mössbauer splittings were mostly 1.6 to 3 times too large."}, "notes": ["The gradients are for atoms at rest. Vzz is the tensor's principal value of largest size. A coupling is the size of eQVzz/h, for the isotope's tabulated quadrupole moment Q (Stone, IAEA, INDC(NDS)-0833, 2021). A site's number counts its element's sites in the structure's order.", "Spin–orbit coupling is left out, which can move the gradients at and beside Ta. In our tests it moved some heavy elements' by next to nothing, and Bi's in Bi₂Se₃ by over half.", "The gradients are those of the magnetic state, whose order, uneven filling of the orbitals or slight distortion can give a site a gradient or an asymmetry that the structure's symmetry forbids. Where it makes a site's atoms differ, the largest is given. An NQR line leaves out the hyperfine field of that order, which would split it.", "The remaining notes are on the crystal's structure and ground state.", "r²SCAN can give a metal moments that are too large, or that the real one lacks, and can choose the wrong order."], "caution": "Some of these results are doubtful; see the notes after them.", "values": {"sites": {"Ta": {"Vzz_1e21_V_per_m2": 11.8, "asymmetry": 0.48, "isotope": "181Ta", "quadrupole_coupling_size_MHz": 905, "highest_NQR_line_MHz": 189}, "Ni": {"Vzz_1e21_V_per_m2": null}, "Ru1": {"Vzz_1e21_V_per_m2": 5.83, "asymmetry": 0.65, "isotope": "101Ru", "quadrupole_coupling_size_MHz": 64.9, "highest_NQR_line_MHz": 18.2}, "Ru2": {"Vzz_1e21_V_per_m2": -2.44, "asymmetry": 0.43, "isotope": "101Ru", "quadrupole_coupling_size_MHz": 27.2, "highest_NQR_line_MHz": 7.88}, "B": {"Vzz_1e21_V_per_m2": 0.25, "asymmetry": 0.81, "Vzz_axis": "at right angles to c", "isotope": "11B", "quadrupole_coupling_size_MHz": 0.25, "highest_NQR_line_MHz": 0.138}}}, "structure": {"cell": {"a": 9.147, "c": 2.99}, "sites": [["Ta", "4g", 0.1771, 0.6771, 0], ["Ni", "2a", 0, 0, 0], ["Ru", "2c", 0, 0.5, 0.5], ["Ru", "8j", 0.0727, 0.2123, 0.5], ["B", "4g", 0.3744, 0.8744, 0]], "relaxed_in": "r²SCAN", "starting_structure": "a calculated one from the Alexandria database"}, "ground_state": {"method": "r²SCAN", "program": "dft", "energy_above_hull_meV_per_atom": 21, "magnetic_order": "antiferromagnetic"}, "notes_on_the_results": {"notes": ["In 10²¹ V/m², Vzz comes out as −0.09 (asymmetry 0.00) at Ni. That isn't given as a value, since it changes much with the k-points.", "By Löwdin's projections, B's p orbital along the axis of Vzz holds 0.89 electrons, and the two across it 0.89 each on average. These counts move charge from anions to cations, so they compare only between sites with like neighbours, and to about 0.03 electron. In our tests an imbalance of under 0.2 electron followed the gradient poorly.", "At Ta, Ru1 and Ru2, a coarser mesh of k-points may change the gradient by up to a quarter, or by 0.04 × 10²¹ V/m² where it is small.", "Where the asymmetry is near 1, Vzz's sign and axis say little."]}, "run_times": {"this_property": ["r²SCAN single point with electric field gradients, 2 runs (40 atoms, spin-polarised): 3.6 min (175 k-points) and 4.1 min (192 k-points) on 16 vCPUs (Intel Xeon).", "r²SCAN single point (40 atoms, 180 k-points, spin-polarised): 8.2 min on 16 vCPUs (Intel Xeon).", "Together these used 4.2 vCPU-hours."]}}